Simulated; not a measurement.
{"formula": "BaSrZn2O2Se2", "space_group": "P3m1", "property": "doping limits", "method": {"name": "r²SCAN supercells of the charged native defects, at one k-point, corrected for their size, and set against HSE06's band edges", "program": "VASP 6.6.1, with our DFT code for the band edges and the permittivity, and pydefect 0.10.1 for the correction", "known_error": "Where two crystals' limits differed by 0.75 eV or more, the one with the lower value had reached the higher measured carrier density in 26 of 26 p-type pairs, mostly against three oxides, and 36 of 47 n-type ones, and in wide gaps the limits can be too hopeful by 0.7 eV or more."}, "notes": ["A limit is the Fermi level at which the first of these native defects costs nothing, and says nothing of whether a dopant dissolves or is shallow.", "The remaining notes are on the crystal's structure and ground state.", "The gap in r²SCAN is typically 20 to 30% too narrow, by our tests."], "caution": "Some of these results are doubtful; see the notes after them.", "structure": {"cell": {"a": 4.091, "c": 12.048}, "sites": [["Ba", "1a", 0, 0, 0], ["Sr", "1b", "1/3", "2/3", 0.4996], ["Zn", "1c", "2/3", "1/3", 0.2891], ["Zn", "1c", "2/3", "1/3", 0.7716], ["O", "1c", "2/3", "1/3", 0.4456], ["O", "1c", "2/3", "1/3", 0.9285], ["Se", "1a", 0, 0, 0.6974], ["Se", "1b", "1/3", "2/3", 0.2145]], "relaxed_in": "r²SCAN", "starting_structure": "a calculated one from the Open Quantum Materials Database"}, "values": {"host_band_gap_eV": 3.14, "p_type_limit_above_valence_band_eV": 0.41, "n_type_limit_below_conduction_band_eV": -0.04, "growth_for_these_limits": "the best for each doping"}, "ground_state": {"method": "r²SCAN", "program": "our DFT code", "energy_above_hull_meV_per_atom": 24, "magnetic_order": "none"}, "notes_on_the_results": {"notes": ["The limits are from vacancies of Ba, Sr, Zn, O and Se; interstitial Ba, Sr, Zn, O and Se; the antisites O on Ba, O on Sr, O on Zn, Se on Ba, Se on Sr, Se on Zn, Ba on O, Ba on Se, Sr on O, Sr on Se, Zn on O and Zn on Se. Net charges are in brackets, with any spin. With its electrons paired, each is taken at its usual charges, or, if it has none, at growing charges of both signs, up to one that is too great for it, and beyond 4 only as far as its ions' full charges lead. Unpaired electrons are tried where one of those states has a level for them. A listed state needn't be the defect's stable one anywhere in the gap, and at a high charge may include carriers that the host traps beside it. The supercell has 56 atoms, and its images lie 10.8 Å apart. There, at one mean-value k-point, away from Γ, VASP relaxed 204 defect structures with PBEsol, and then, with r²SCAN, each defect's best at each charge that it held. A relaxation stops, often at its first step in the second functional, once it is predicted to gain under 4 meV more in the first or 8 meV in the second, and that gain is counted. One that runs out of steps may have up to 50 meV left. The size correction (after Kumagai and Oba) uses a static permittivity of 9.0 to 11.9 by axis.", "Aligned by the mean electrostatic potential, HSE06's valence-band top lies 0.39 eV below r²SCAN's, and its conduction-band bottom 0.18 eV above r²SCAN's, whose gap is 2.57 eV with the supercell's settings. The chemical potentials are bounded by the crystal's competing phases, calculated in our DFT code with r²SCAN at 0 K, and by O₂ at 1000 K and 1 bar, with free energies from CODATA and the NIST-JANAF tables. Any lower form of its own formula is ignored. These energies put the crystal 24 meV per atom above its competing phases of other formulas, which is within the functional's error, so it is taken as level with them, which narrows the chemical potentials' range or fixes them.", "p-type limit: 0.41 eV, counted from the valence-band top into the gap. With the Fermi level there, interstitial Zn (2+) and Se on Ba (2+) cost nothing. This is with chemical potentials, counted from the elements at 0 K, of −4.11 eV for Ba, −4.09 eV for Sr, −1.34 eV for Zn, −1.93 eV for O and −0.67 eV for Se, in equilibrium with solid BaSe from the Materials Project, solid ZnO from the Materials Project, solid SrSe from the Materials Project and solid SrZnO₂ from the Materials Project.", "In that growth, with the Fermi level at the valence-band top, the formation energies, in the order in which the donors would pin it, are −0.82 eV for interstitial Zn (2+), −0.82 eV for Se on Ba (2+), −0.42 eV for the Se vacancy (2+), −0.37 eV for the O vacancy (2+), 0.23 eV for Ba on Se (4+), 0.27 eV for Sr on Se (4+), 0.48 eV for Zn on O (4+), 0.33 eV for interstitial Sr (2+), 0.41 eV for Se on Sr (2+), 0.57 eV for interstitial Ba (2+), 1.17 eV for Sr on O (4+), 0.71 eV for Se on Zn (2+), 1.14 eV for Zn on O (3+, spin 1/2), 1.78 eV for Sr on Se (3+, spin 1/2), 1.98 eV for Ba on Se (3+, spin 1/2), 2.20 eV for Sr on O (3+, spin 1/2), 2.41 eV for Ba on O (3+, spin 1/2), 1.67 eV for Zn on Se (2+), 1.75 eV for Zn on O (2+), 4.04 eV for Ba on O (4+), 1.05 eV for the O vacancy (+, spin 1/2), 3.55 eV for O on Sr (3+, spin 1/2), 2.75 eV for Sr on Se (2+), 1.51 eV for Se on Zn (+, spin 1/2), 1.60 eV for the Se vacancy (+, spin 1/2), 3.43 eV for Sr on O (2+), 1.92 eV for interstitial Zn (+, spin 1/2), 3.93 eV for Ba on Se (2+), 4.35 eV for O on Zn (2+), 6.30 eV for O on Sr (2+, spin 1), 3.27 eV for Zn on Se (+, spin 1/2), 3.56 eV for interstitial Sr (+, spin 1/2), 7.28 eV for Ba on O (2+), 4.17 eV for O on Zn (+, spin 1/2), 4.68 eV for Zn on O (+, spin 1/2), 5.51 eV for Sr on Se (+, spin 1/2), 6.00 eV for Ba on Se (+, spin 1/2) and 6.37 eV for O on Sr (+, spin 1/2). Where a defect costs more at a greater charge, by these energies it never takes that charge with the Fermi level in the gap. For O on Sr (4+) and a lower form of Ba on O (4+) there is only a rough estimate from PBEsol, by which each would pin the Fermi level later. Interstitial Zn (2+) has 3 O at 1.98 Å.", "n-type limit: −0.04 eV, counted from the conduction-band bottom into the gap, and so inside the band. Only with the Fermi level there would the Zn vacancy (2−) cost nothing. In a gap this wide, the error in that edge leaves it open whether n-type doping is hindered. This is with chemical potentials, counted from the elements at 0 K, of −2.77 eV for Ba, −2.75 eV for Sr, 0.00 eV for Zn, −3.27 eV for O and −2.01 eV for Se, in equilibrium with elemental Zn, solid BaSe from the Materials Project, solid ZnO from the Materials Project, solid SrSe from the Materials Project and solid SrZnO₂ from the Materials Project.", "In that growth, with the Fermi level at the conduction-band bottom, the formation energies, in the order in which the acceptors would pin it, are 0.09 eV for the Zn vacancy (2−), 0.59 eV for the Ba vacancy (2−), 0.61 eV for interstitial O (2−), 1.33 eV for Se on Ba (4−), 1.63 eV for O on Ba (4−), 2.23 eV for O on Zn (4−), 1.29 eV for the Sr vacancy (2−), 2.88 eV for O on Sr (4−), 3.05 eV for Se on Sr (4−), 2.55 eV for Zn on Se (3−, spin 1/2), 2.56 eV for Se on Ba (3−, spin 1/2), 1.76 eV for the Se vacancy (2−), 2.71 eV for O on Zn (3−, spin 1/2), 1.87 eV for Zn on Se (2−), 4.25 eV for Zn on Se (4−), 3.40 eV for O on Ba (3−, spin 1/2), 3.88 eV for O on Sr (3−, spin 1/2), 3.91 eV for Se on Sr (3−, spin 1/2), 3.10 eV for interstitial Se (2−), 3.18 eV for O on Zn (2−), 1.66 eV for the Se vacancy (−, spin 1/2), 3.36 eV for Se on Ba (2−), 1.98 eV for Zn on Se (−, spin 1/2), 4.16 eV for Se on Sr (2−), 4.29 eV for O on Ba (2−), 2.21 eV for the Zn vacancy (−, spin 1/2), 4.75 eV for O on Sr (2−), 2.53 eV for interstitial O (−, spin 1/2), 5.36 eV for Zn on O (2−), 3.36 eV for the Ba vacancy (−, spin 1/2), 3.53 eV for the Sr vacancy (−, spin 1/2), 7.14 eV for Ba on Se (2−), 3.94 eV for interstitial Se (−, spin 1/2), 4.19 eV for Se on Ba (−, spin 1/2), 4.79 eV for Zn on O (−, spin 1/2), 9.79 eV for Ba on O (2−, spin 1), 4.97 eV for Se on Sr (−, spin 1/2), 5.01 eV for O on Zn (−, spin 1/2), 6.15 eV for O on Ba (−, spin 1/2) and 6.98 eV for O on Sr (−, spin 1/2). Where a defect costs more at a greater charge, by these energies it never takes that charge with the Fermi level in the gap. For Ba on Se (4−), Sr on Se (2−), Sr on Se (4−) and Zn on O (4−) there is only a rough estimate from PBEsol, by which each would pin the Fermi level later. Around the Zn vacancy (2−), its nearest O (at first 1.89 Å away) moves about 0.5 Å outwards.", "HSE06 often falls short in a gap this wide. DD-RSH-CAM, a hybrid whose exact exchange follows the crystal's screening in r²SCAN, puts the band edges 4.0 eV apart, by our DFT code and without spin–orbit coupling. In oxides that is often 0.5 eV or more too wide. With its edges in place of HSE06's, the same defects would give a p-type limit of 0.90 eV and an n-type limit of 0.34 eV. In our tests on four oxides and nitrides, published n-type limits lay within about 0.2 eV of DD-RSH-CAM's, and three p-type ones between the two hybrids'.", "O on Ba (2+), O on Ba (+), O on Zn (4+), O on Zn (3+), Se on Ba (4+), Se on Ba (3+), Se on Sr (4+), Se on Sr (3+), Se on Zn (4+), Se on Zn (3+), Zn on Se (4+) and Zn on Se (3+) are left out, since each doesn't hold that charge here, and takes electrons from the valence band or from distant atoms. Ba on O (+), Se on Ba (5−), Ba on O (4−), Ba on O (−), Ba on O (3−), Ba on Se (−), Sr on O (2−) and Sr on O (−) are left out, since each doesn't hold that charge here, and gives electrons to the conduction band or to distant atoms. Whether a defect holds a charge was tested only in PBEsol or r²SCAN, so a state that is left out might be held with the Fermi level between r²SCAN's band edge and HSE06's. The n-type limit lies beyond r²SCAN's own band edge, so such a state could pin the Fermi level sooner. A hole or an electron in a wide orbital that is made of a band's own states is taken to move with that band's edge from r²SCAN to HSE06. The formation energies above include that change, which is 0.18 eV for interstitial Sr (+, spin 1/2), 0.39 eV for the Ba vacancy (−, spin 1/2) and 0.35 eV for Zn on Se (4−)."]}, "run_times": {"this_property": ["Our DFT code, r²SCAN single point (8 atoms, 72 k-points): 9 s on 4 vCPUs (AMD EPYC).", "Our DFT code, HSE06 single point (8 atoms, 72 k-points): 26 s on 16 vCPUs (AMD EPYC).", "Our DFT code, r²SCAN single point with band energies (8 atoms, 144 k-points, bands at 4 k-points): 9 s on 4 vCPUs (AMD EPYC).", "Our DFT code, r²SCAN DFPT Γ-point phonons, permittivity and Born charges with their ground state (8 atoms, 144 k-points, further k-points of its own for the field's response): 45 s on 16 vCPUs (AMD EPYC).", "pydefect, finite-size charge corrections, 284 runs: 2 to 4 s each on 4 vCPUs, summing to 13 min.", "Our DFT code, r²SCAN DFPT permittivity and Born charges with their ground state (8 atoms, 144 k-points, further k-points of its own for the field's response): 32 s on 16 vCPUs (AMD EPYC).", "Our DFT code, RPA@r²SCAN dielectric matrix at one q-point with its ground state (8 atoms, 4 k-points, 728 empty bands, 150 eV screening cutoff): 8 s on 16 vCPUs (AMD EPYC).", "Our DFT code, DD-RSH-CAM single point (8 atoms, 72 k-points): 36 s on 16 vCPUs (AMD EPYC).", "Its runs, timed or not, include those on the perfect crystal, and any on an element, but not those behind its hull of competing phases."]}}